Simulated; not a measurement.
{"formula": "NaSrBO3", "space_group": "P2_1/c", "property": "surface energy and band edges", "of": {"face": "(0 1 0)", "termination": "Na, with O at 0.77 Å beneath it as cut"}, "method": {"name": "r²SCAN on a slab, with HSE06 for the band edges that are marked so", "program": "dft", "known_error": "In our tests on ten faces, ionisation energies were on average 0.4 eV off in HSE06 and 0.8 in r²SCAN, and up to 1.1 and 1.7 too low (MgO), and seven faces' affinities 0.3 and 0.4 eV off on average, and up to 0.9 and 1.2; the surface energy is untested."}, "notes": ["The band edges are the crystal's own, and leave out the face's states in the gap.", "The cut parts a slightly buckled plane of atoms, and a face that ends in the whole plane can have very different values.", "The cut breaks 19.0 Na–O (2.28 to 2.57 Å) and 12.7 Sr–O (2.67 to 2.75 Å) bonds per nm², for the two new faces together.", "The slab is bare and stoichiometric. A learned potential (PET-OMat) chose its cut and starting positions, from which r²SCAN relaxed it, with its middle held. A reconstruction may have been missed.", "The remaining notes are on the crystal's structure and ground state.", "The gap in r²SCAN is typically 20 to 30% too narrow, by our tests."], "structure": {"cell": {"a": 5.32, "b": 9.24, "c": 6.033, "beta": 100.67}, "sites": [["Na", "4e", 0.2432, 0.2415, 0.4648], ["Sr", "4e", 0.2537, 0.5858, 0.2832], ["B", "4e", 0.2523, 0.5808, 0.7612], ["O", "4e", 0.0705, 0.645, 0.8647], ["O", "4e", 0.2275, 0.0607, 0.1882], ["O", "4e", 0.4599, 0.6581, 0.7175]], "relaxed_in": "r²SCAN", "starting_structure": "a calculated one from the Materials Project", "slab": {"atoms": 72, "thickness_A": 27.7, "surface_cell": {"a": 5.32, "b": 6.03, "gamma": 100.7}}}, "values": {"surface_energy_J_per_m2": 0.74, "ionisation_energy_eV": 4.33, "electron_affinity_eV": -0.27, "ionisation_energy_hse06_eV": 5.14, "electron_affinity_hse06_eV": -0.55, "filled_surface_states_above_valence_top_eV": 0.36, "tensile_surface_stress_averaged_over_directions_N_per_m": 0.4, "outer_atoms_move_out_from_slab_middle_A": {"Na": -0.02}}, "ground_state": {"method": "r²SCAN", "program": "dft", "energy_above_hull_meV_per_atom": 0, "magnetic_order": "none"}, "notes_on_the_results": {"notes": ["The slab's lowest empty level lies 0.7 eV below the crystal's conduction band. It isn't counted as a state of the face, since it is bound by under 0.7 eV, if at all, and so probably spreads into the vacuum."]}, "run_times": {"this_property": ["The learned potential PET-OMat, first guess at the structure, which DFT may not use (24 atoms): 8 s on 4 vCPUs (AMD EPYC).", "The learned potential PET-OMat, screening and relaxations of candidate slabs, 3 runs (at most 128 atoms): from 2.3 min (1 face) to 11 min (15 faces) on 16 vCPUs, summing to 16 min.", "r²SCAN relaxation in a fixed cell, 2 runs (cell with vacuum): 4 s (48 atoms, 8 k-points, 6 steps) and 4 s (96 atoms, 4 k-points, 5 steps) on one H100 GPU.", "r²SCAN single point (48 atoms, 12 k-points, cell with vacuum): 14 s on 16 vCPUs (AMD EPYC).", "r²SCAN single point, 4 runs: from 7 s to 18 s (both of those: 24 atoms, 60 k-points) on 4 vCPUs, summing to 48 s.", "r²SCAN single point (96 atoms, 6 k-points, cell with vacuum): 4 s on one H100 GPU.", "r²SCAN relaxation in a fixed cell, 6 runs (cell with vacuum): from 21 s (48 atoms, 6 k-points, 5 steps) to 1.8 min (144 atoms, 4 k-points, 7 steps) on 16 vCPUs, summing to 4.9 min.", "r²SCAN single point, 8 runs (cell with vacuum): from 6 s (48 atoms, 6 k-points) to 51 s (72 atoms, 16 k-points) on 16 vCPUs, summing to 3.7 min.", "r²SCAN single point, 2 runs (48 atoms, cell with vacuum): 32 s (4 k-points) and 38 s (6 k-points) on 4 vCPUs (Intel Xeon).", "r²SCAN single point with band energies, 4 runs (cell with vacuum): from 33 s (72 atoms, 12 k-points, bands at 22 k-points) to 2.9 min (144 atoms, 6 k-points, bands at 14 k-points) on 16 vCPUs, summing to 6.3 min.", "r²SCAN single point with band energies, 2 runs (24 atoms, bands at 1 k-point): 9 s (18 k-points) and 12 s (32 k-points) on 4 vCPUs (Intel Xeon).", "HSE06 single point with band energies (24 atoms, 18 k-points, bands at 2 k-points): 20 s on 16 vCPUs (Intel Xeon).", "HSE06 single point, 4 runs (cell with vacuum): from 24 s (48 atoms, 4 k-points) to 4.5 min (96 atoms, 4 k-points) on 16 vCPUs, summing to 6.8 min.", "Together these used 10 vCPU-hours and 12 s of an H100.", "These runs were for 4 cuts of its faces together."]}}